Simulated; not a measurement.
{"formula": "Sc4GeSiC2", "space_group": "P-6m2", "property": "plasma frequency and Fermi velocity", "method": {"name": "r²SCAN", "program": "The DFT code and BoltzTraP2 26.3.1", "known_error": "In our tests on 28 metals, its plasma frequencies missed the measured ones by 13% in the median and were mostly too high, most of all in the magnets Fe and FeSn, at 1.7 and 2.6 times the measured."}, "notes": ["BoltzTraP2 interpolated the bands from 320 irreducible k-points. The sums over the Fermi surface are at 300 K, without spin–orbit coupling. The plasma frequency is Drude's, unscreened. All electrons are taken to have one mean free path λ, which isn't calculated. Correlations that make electrons heavier are left out."], "values": {"plasma_frequency_eV": 4.92, "rms_fermi_velocity_1e5_m_per_s": 9.59, "resistivity_times_mean_free_path_1e-16_ohm_m2": 19.8, "lowest_plasma_frequency_eV": 0.91, "highest_plasma_frequency_eV": 5.99, "resistivity_times_mean_free_path_along_best_axis_1e-16_ohm_m2": 13.4, "resistivity_times_mean_free_path_along_worst_axis_1e-16_ohm_m2": 539}, "structure": {"cell": {"a": 3.308, "c": 13.951}, "sites": [["Sc", "2g", 0, 0, 0.3399], ["Sc", "2h", "1/3", "2/3", 0.1628], ["Ge", "1a", 0, 0, 0], ["Si", "1d", "1/3", "2/3", 0.5], ["C", "2i", "2/3", "1/3", 0.2509]], "relaxed_in": "r²SCAN", "starting_structure": "a calculated one from the Open Quantum Materials Database"}, "ground_state": {"method": "r²SCAN", "program": "dft", "energy_above_hull_meV_per_atom": 78, "magnetic_order": "none"}, "notes_on_the_results": {"notes": ["The plasma frequency is 5.99 eV in the ab plane and 0.91 along c, with a root mean square of 4.92. On their own k-mesh, these sums have 0.17 states per eV and atom at the Fermi level.", "The resistivity times λ is 13.4 × 10⁻¹⁶ Ω m² in the ab plane and 539 along c, with a harmonic mean of 19.8."]}, "run_times": {"this_property": ["r²SCAN single point with band energies, 2 runs (8 atoms, 432 k-points): 14 s (bands at 72 k-points) and 21 s (bands at 132 k-points) on 4 vCPUs (AMD EPYC).", "r²SCAN single point with band energies, 3 runs (8 atoms, 432 k-points, bands at 320 k-points): 9 to 10 s each on 16 vCPUs (AMD EPYC), summing to 29 s.", "BoltzTraP2, band interpolation and Boltzmann transport, 3 runs (8 atoms, 4 bands): from 4 s (72 irreducible k-points) to 5 s (320 irreducible k-points) on 4 vCPUs (AMD EPYC), summing to 13 s.", "Together these used 11 vCPU-minutes."]}}